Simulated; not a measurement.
{"formula": "Y2Sc5Ni3", "space_group": "Cmc2_1", "property": "relaxed structure and formation energy", "method": {"name": "r²SCAN", "program": "dft", "known_error": "On magnetic metals in our tests, it missed measured formation enthalpies by 0.08 eV per atom and volumes by 2% on average. Its competing phases and elements may have used any of our builds. Put on one zero, their energies agreed within 0.13 meV per atom in nine of ten, but about one magnetic run in fifty ended in another state."}, "notes": ["A learned potential took the relaxation's first steps, and DFT finished it. No distortion of lower symmetry was looked for, except any that an order of spins or orbitals brings, so the crystal may be unstable against one.", "The hull is built from a list of measured and predicted phases of these elements, in the same method. Most of those were relaxed by a learned potential and then loosely by DFT, which in a few left the potential's cell as it was.", "In our tests the cohesive energies of 22 transition metals missed by 0.4 eV per atom on average, and a compound carries its elements' errors in proportion.", "The states at the Fermi level are averaged over about 0.1 eV.", "A label such as Y1 counts that element's sites, in the structure's order.", "The formation energy is relative to hcp Y (ferromagnetic in r²SCAN, unlike the real metal; the moments lower that metal by about 40 meV per Y atom), hcp Sc (ferromagnetic in r²SCAN, unlike the real metal; the moments lower that metal by about 40 meV per Sc atom) and ferromagnetic fcc Ni.", "Our list of phases has no other structure of this formula, so none was compared."], "caution": "Some of these results are doubtful; see the notes after them.", "values": {"formation_energy_eV_per_atom": -0.242, "energy_above_hull_meV_per_atom": 53, "cohesive_energy_eV_per_atom": 4.48, "band_gap_eV": 0.0, "states_at_fermi_level_per_eV_per_atom": 0.96, "unenhanced_sommerfeld_coefficient_mJ_per_K2_per_mol_of_atoms": 2.27, "density_g_per_cm3": 4.49, "volume_Å3_per_atom": 21.41, "magnetic_order": "antiferromagnetic", "kind_of_order_is_decided_in_this_method": false, "net_moment_μB_per_formula_unit": 0.0, "dimensions_of_bonding": 3, "is_polar": true, "nearest_neighbours_Å": {"Sc–Ni": 2.56, "Y–Ni": 2.9}, "neighbours": {"Y1": "5 Ni (2 at 2.90, 2 at 2.92 and 1 at 3.44 Å), 8 Sc at 3.41 to 3.53 Å and 2 Y at 3.47 Å", "Y2": "4 Ni (2 at 2.93 and 2 at 2.97 Å), 8 Sc at 3.34 to 3.65 Å and 2 Y at 3.47 Å", "Sc1": "2 Ni at 2.58 Å (85° apart), 7 Sc at 3.34 to 3.54 Å and 4 Y (1 at 3.44, 1 at 3.46 and 2 at 3.62 Å)", "Sc2": "3 Ni (2 at 2.59 and 1 at 3.28 Å, the nearest two 84° apart), 8 Sc at 3.11 to 3.47 Å and 2 Y at 3.41 Å", "Sc3": "4 Ni (2 at 2.57, 1 at 2.76 and 1 at 2.85 Å), 7 Sc at 3.11 to 3.47 Å and 3 Y (2 at 3.34 and 1 at 3.65 Å)", "Sc4": "2 Ni at 2.61 Å (83° apart), 9 Sc at 3.29 to 3.47 Å and 2 Y at 3.53 Å [1 more Ni at 3.44 Å]", "Sc5": "3 Ni (2 at 2.56 and 1 at 2.66 Å), 5 Y (1 at 3.34 and 4 at 3.41 Å) and 5 Sc (1 at 3.34, 2 at 3.47 and 2 at 3.54 Å)", "Ni1": "5 Sc (2 at 2.56, 2 at 2.61 and 1 at 2.76 Å) and 3 Y (2 at 2.97 and 1 at 3.44 Å)", "Ni2": "6 Sc (5 at 2.57 to 2.85 and 1 at 3.28 Å) and 2 Y at 2.93 Å", "Ni3": "3 Sc (2 at 2.58 and 1 at 2.66 Å) and 4 Y (2 at 2.90 and 2 at 2.92 Å)"}, "shortest_distances_of_other_pairs_Å": {"Ni–Ni": 3.47}, "lowest_mixture_of_other_formulas": [{"formula": "Sc2Ni", "space_group": "Pnma", "share_of_atoms": 0.6, "formation_energy_eV_per_atom": -0.337, "structure_is_by_analogy": true}, {"formula": "ScNi", "space_group": "Pm-3m", "share_of_atoms": 0.2, "formation_energy_eV_per_atom": -0.466, "structure_is_from": "the Materials Project"}, {"formula": "Y", "share_of_atoms": 0.2}], "energy_above_that_mixture_meV_per_atom": 53}, "structure": {"cell": {"a": 3.473, "b": 28.946, "c": 8.518}, "sites": [["Y", "4a", 0, 0.0207, 0], ["Y", "4a", 0, 0.3265, 0.0677], ["Sc", "4a", 0, 0.0878, 0.3355], ["Sc", "4a", 0, 0.1993, 0.2345], ["Sc", "4a", 0, 0.214, 0.8734], ["Sc", "4a", 0, 0.3731, 0.517], ["Sc", "4a", 0, 0.4361, 0.1886], ["Ni", "4a", 0, 0.1219, 0.7889], ["Ni", "4a", 0, 0.2552, 0.5693], ["Ni", "4a", 0, 0.4754, 0.7747]], "relaxed_in": "r²SCAN", "before_relaxation": {"source": "a calculated one from the Alexandria database", "space_group": "Cmc2_1", "cell": {"a": 3.503, "b": 29.174, "c": 8.396}, "sites": [["Y", "4a", 0, 0.0217, 0], ["Y", "4a", 0, 0.327, 0.0694], ["Sc", "4a", 0, 0.0882, 0.3388], ["Sc", "4a", 0, 0.2004, 0.2373], ["Sc", "4a", 0, 0.2123, 0.8746], ["Sc", "4a", 0, 0.3731, 0.5245], ["Sc", "4a", 0, 0.4366, 0.1838], ["Ni", "4a", 0, 0.121, 0.789], ["Ni", "4a", 0, 0.2538, 0.568], ["Ni", "4a", 0, 0.4748, 0.7779]]}}, "notes_on_the_results": {"notes": ["The magnetic order is undecided, since the lowest states are too close to rank with confidence. DFT often gives a metal weak moments that the real one lacks, so this one's may not be real."]}, "run_times": {"relaxation_and_ground_state": ["The learned potential PET-OMat, first guess at the structure, which DFT may not use (20 atoms): 8 s on 4 vCPUs (AMD EPYC).", "r²SCAN single point (20 atoms, 40 k-points, spin-polarised): 4.3 min on 4 vCPUs (Intel Xeon).", "r²SCAN single point, 15 runs: from 26 s (20 atoms, 144 k-points, light settings) to 20 min (80 atoms, 60 k-points, spin-polarised, light settings) on 16 vCPUs (Intel Xeon), summing to 74 min.", "r²SCAN relaxation (20 atoms, 144 k-points, spin-polarised, 6 steps): 6.9 min on 16 vCPUs (Intel Xeon).", "r²SCAN single point with band energies (40 atoms, 160 k-points, bands at 78 k-points, spin-polarised): 11 min on 16 vCPUs (Intel Xeon).", "Together these used 25 vCPU-hours."]}}